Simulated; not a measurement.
{"formula": "V3Ir2Pt", "space_group": "P4/mmm", "property": "a calculation that gave no result", "of": {"calculation": "the spins' linear response", "settings": {"transition": "Néel", "functional": "r2SCAN"}}, "method": {"name": "the spins' linear response, for the crystal as relaxed in r²SCAN", "program": "dft"}, "caution": "The crystal's structure or ground state is in some doubt; see the notes after the results.", "structure": {"cell": {"a": 2.727, "c": 11.166}, "sites": [["V", "1a", 0, 0, 0], ["V", "2g", 0, 0, 0.3263], ["Ir", "2h", 0.5, 0.5, 0.1637], ["Pt", "1d", 0.5, 0.5, 0.5]], "relaxed_in": "r²SCAN", "starting_structure": "a calculated one from the Alexandria database"}, "ground_state": {"method": "r²SCAN", "program": "dft", "energy_above_hull_meV_per_atom": 46, "magnetic_order": "antiferromagnetic"}, "notes_on_the_results": {"notes": ["The calculation in r²SCAN gave no ordering temperature. The response couldn't be completed, as happens where a moment dies on the finer mesh or the state is unstable, so there are no values.", "The remaining notes are on the crystal's structure and ground state.", "DFT often gives a metal weak moments that the real one lacks, so this one's may not be real."]}, "run_times": {"this_calculation": ["r²SCAN single point (12 atoms, 100 k-points, spin-polarised, light settings): 16 s on 4 vCPUs (Intel Xeon).", "r²SCAN single point with exchange couplings, stopped by an error (12 atoms, 675 k-points, spin-polarised): 52 s on 16 vCPUs (AMD EPYC).", "Together these used 15 vCPU-minutes."]}}